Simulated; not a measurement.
{"formula": "Ba(NH3)2Br2", "space_group": "R-3m", "property": "band gap", "method": {"name": "HSE06, without phonons or spin–orbit coupling, but for the values that name the coupling", "program": "dft"}, "values": {"band_gap_eV": 5.6, "gap_type": "direct", "valence_top_at": "Γ", "conduction_bottom_at": "Γ", "least_direct_gap_eV": 5.6, "band_gap_with_spin_orbit_eV": 5.54}, "structure": {"cell": {"a": 5.489, "c": 17.933}, "sites": [["Ba", "3a", 0, 0, 0], ["N", "6c", 0, 0, 0.1641], ["H", "18h", 0.0985, 0.9015, 0.1866], ["Br", "6c", 0, 0, 0.3928]], "relaxed_in": "r²SCAN+rVV10", "starting_structure": "a calculated one from the Alexandria database"}, "ground_state": {"method": "r²SCAN+rVV10", "program": "dft", "energy_above_hull_meV_per_atom": 0, "band_gap_eV": 4.92, "magnetic_order": "none"}, "notes_on_the_results": {"notes": ["The gap with spin–orbit coupling is HSE06's, less the 0.06 eV that the coupling takes from the gap in r²SCAN on this structure."], "on_the_method": {"known_error": "In our tests on ten ionic halides to which it gave 4 to 6 eV, HSE06 was 1.1 to 2.6 eV narrower than the measured band gap."}}, "run_times": {"this_property": ["HSE06 single point with band energies (11 atoms, 50 k-points, bands at 2 k-points): 13 s on 16 vCPUs (AMD EPYC).", "r²SCAN single point, 2 runs (11 atoms): 5 s (108 k-points) and 5 s (245 k-points) on 4 vCPUs (Intel Xeon).", "r²SCAN single point with band energies, 2 runs (11 atoms, 108 k-points): 4 s (bands at 3 k-points) and 10 s (bands at 60 k-points) on 4 vCPUs (Intel Xeon).", "r²SCAN+SOC single point with band energies (11 atoms, 108 k-points, with a search for the band edges over many further k-points): 6 s on 16 vCPUs (AMD EPYC).", "Together these used 6.7 vCPU-minutes.", "Of these, the runs added for a study of the band edges with spin–orbit coupling (methods run: r²SCAN, r²SCAN+SOC) used 3.2 vCPU-minutes.", "A calculation may also rest on runs that weren't added for it."]}}